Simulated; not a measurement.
{"material": "Sb on 3C-SiC(001)", "family": "contacts to silicon carbide", "design": {"semiconductor": "3C-SiC", "face": "(001)", "contact": "Sb"}, "name": "Sb on 3C-SiC(001)", "semiconductor": "3C-SiC", "semiconductor_face": "(001)", "contact": "Sb", "contact_structure": "arsenic type", "contact_space_group": "R-3m", "spin": "none, so any magnetic order is left out", "terminating_element": null, "segregated_element": null, "method": "Periodic cells of alternating semiconductor and contact, each with two interfaces and its own orientation of the contact, which takes the strain. The learned potential PET-MAD chose each cell's endings and arrangement. Our DFT code then relaxed all but the semiconductor's middle in r²SCAN (PAW, 480 eV). A barrier joins r²SCAN's Fermi level to the bulk's HSE06 band edges through the electrostatic potential in that middle, with spin–orbit coupling in the valence edge. It and the interface energy are means of the cell's two interfaces. The interface energy is against the bulk semiconductor and the strained contact, whose strain energy is the learned potential's, at the chemical potentials given, which are in the middle of any range that is left free, and against the pure element for any added atoms. That with no reservoir has each cell at the potentials that favour it least, of those that the two crystals allow. A relaxation has settled once its forces are under 0.12 eV/Å and the next step promises under 0.03 eV, or once they are under 0.35 eV/Å and two steps have gained under 0.03 eV.", "check_against_measurements": {"summary": "This method failed its comparison with measurements on such contacts. Against 8 published barriers of cleanly laid or reacted contacts on bare 6H-SiC, it was 0.39 eV off (root mean square), and 0.18 eV too high on average. Seven more, on oxygen-covered 3C-SiC, were 0.71 eV too low. Over all 15, the difference between two contacts was 0.51 eV off, which is worse than the 0.41 eV of predicting none, and had the right sign in only 12 of 23 pairs that differ by 0.2 eV or more. Most compounds, and interface energies, are unchecked. The calculated gaps are 0.11 to 0.14 eV under the measured ones in Hara's thesis (Kyoto University). So these values are this method's, and aren't known to be a real contact's.", "properties": {}}, "notes": ["every interface is clean and at 0 K; the search lets the outer 3 to 4 Å of each crystal mix, which for a reactive metal can take up most or all of the contact, as that may be only 11 Å thick", "the search is short and can miss the lowest arrangement, and the barriers have no image lowering or band bending", "the k-mesh is shifted to leave out the zone's centre, so states at a band's very edge aren't sampled; a negative barrier means that the Fermi level lies in the band, and its size is rough", "VASP supplied the band edges' small steps from the k-mesh to the true extrema, and the spin–orbit shift"], "electron_barrier_eV": 0.37, "hole_barrier_eV": 1.85, "hse06_band_gap_eV": 2.22, "interface_energy_J_per_m2": 1.68, "interface_energy_with_no_reservoir_J_per_m2": 1.98, "values_are": "means over the cells", "cells_without_a_result": 0, "barrier_standard_error_eV": 0.19, "barrier_standard_error_is": "from the 0.27 eV by which such a contact's cells usually scatter", "chemical_potentials_against_the_elements_eV": {"Si": -0.36, "C": -0.36, "Sb": 0.0}, "cells": [{"contact_face": "(11-20)", "contact_strains_percent": [3.3, -5.3], "area_angstrom2": 56.9, "formula": "C60Sb28Si66", "electron_barrier_eV": 0.29, "hole_barrier_eV": 1.93, "interface_energy_J_per_m2": 1.6, "rough_electron_barriers_at_the_semiconductors_upper_and_lower_faces_from_the_field_in_its_middle_eV": [0.19, 0.38], "k_mesh": [4, 4, 1], "largest_force_eV_per_angstrom": 0.099, "relaxation_settled": true, "thickest_mixed_layer_angstrom": 0.0, "contact_atoms": 28, "contact_atoms_over_3.6_angstrom_from_the_semiconductors": 20, "structure_from_the_learned_potential": {"lattice_angstrom": [[6.157, 0.0, 0.0], [0.0, 9.236, 0.0], [0.226, -3.697, 39.754]], "species": ["Sb", "Sb", "Sb", "Sb", "Sb", "Sb", "Sb", "Sb", "Si", "Si", "Si", "Si", "Si", "Si", "C", "C", "C", "C", "C", "C", "Si", "Si", "Si", "Si", "Si", "Si", "C", "C", "C", "C", "C", "C", "Si", "Si", "Si", "Si", "Si", "Si", "C", "C", "C", "C", "C", "C", "Si", "Si", "Si", "Si", "Si", "Si", "C", "C", "C", "C", "C", "C", "Si", "Si", "Si", "Si", "Si", "Si", "C", "C", "C", "C", "C", "C", "Si", "Si", "Si", "Si", "Si", "Si", "C", "C", "C", "C", "C", "C", "Si", "Si", "Si", "Si", "Si", "Si", "C", "C", "C", "C", "C", "C", "Si", "Si", "Si", "Si", "Si", "Si", "C", "C", "C", "C", "C", "C", "Si", "Si", "Si", "Si", "Si", "Si", "C", "C", "C", "C", "C", "C", "Si", "Si", "Si", "Si", "Si", "Si", "C", "C", "C", "C", "C", "C", "Si", "Si", "Si", "Si", "Si", "Si", "Sb", "Sb", "Sb", "Sb", "Sb", "Sb", "Sb", "Sb", "Sb", "Sb", "Sb", "Sb", "Sb", "Sb", "Sb", "Sb", "Sb", "Sb", "Sb", "Sb"], "cartesian_positions_angstrom": [[5.872, 5.173, -17.858], [3.046, 0.673, -17.703], [5.846, 0.637, -17.752], [3.069, 5.139, -17.864], [3.468, 3.438, -15.08], [0.594, 2.749, -14.929], [4.498, 6.196, -14.489], [1.449, 9.217, -14.464], [3.354, 0.026, -12.533], [0.276, 6.139, -12.529], [5.842, 9.223, -12.508], [2.763, 6.18, -12.514], [3.508, 3.114, -12.449], [5.875, 3.069, -12.443], [3.096, 1.562, -11.462], [3.053, 7.721, -11.45], [6.128, 7.681, -11.45], [3.084, 4.644, -11.447], [0.029, 4.621, -11.432], [6.144, 1.518, -11.426], [1.545, 1.542, -10.386], [1.52, 7.73, -10.358], [4.597, 7.673, -10.354], [4.629, 4.655, -10.349], [1.556, 4.599, -10.345], [4.617, 1.542, -10.313], [1.54, 6.166, -9.279], [1.537, 0.018, -9.27], [1.544, 3.068, -9.269], [4.619, 3.1, -9.262], [4.608, 9.224, -9.261], [4.613, 6.165, -9.247], [6.155, 9.24, -8.172], [0.006, 6.164, -8.17], [0.005, 3.082, -8.17], [3.07, 6.161, -8.166], [3.078, 3.081, -8.168], [3.072, 9.236, -8.167], [-0.003, 1.542, -7.083], [0.002, 4.622, -7.084], [3.08, 1.541, -7.081], [3.075, 4.62, -7.081], [0.001, 7.702, -7.082], [3.074, 7.699, -7.08], [4.618, 4.621, -5.99], [4.617, 1.541, -5.988], [1.538, 1.541, -5.99], [4.617, 7.698, -5.99], [1.539, 4.62, -5.987], [1.538, 7.699, -5.987], [1.539, 3.079, -4.902], [1.539, 6.159, -4.9], [1.539, 0.003, -4.901], [4.618, 3.081, -4.902], [4.618, 6.159, -4.902], [4.618, 0.001, -4.902], [3.079, 0.0, -3.81], [3.079, 3.079, -3.81], [3.079, 6.157, -3.81], [6.157, 0.0, -3.81], [6.157, 3.079, -3.81], [6.157, 6.157, -3.81], [3.079, 1.539, -2.721], [3.079, 4.618, -2.721], [3.079, 7.696, -2.721], [6.157, 1.539, -2.721], [6.157, 4.618, -2.721], [6.157, 7.696, -2.721], [4.618, 7.696, -1.633], [4.618, 1.539, -1.633], [4.618, 4.618, -1.633], [1.539, 7.696, -1.633], [1.539, 1.539, -1.633], [1.539, 4.618, -1.633], [4.618, 0.0, -0.544], [4.618, 3.079, -0.544], [4.618, 6.157, -0.544], [1.539, 0.0, -0.544], [1.539, 3.079, -0.544], [1.539, 6.157, -0.544], [0.0, 6.157, 0.544], [0.0, 0.0, 0.544], [0.0, 3.079, 0.544], [3.079, 6.157, 0.544], [3.079, 0.0, 0.544], [3.079, 3.079, 0.544], [0.0, 7.696, 1.633], [0.0, 1.539, 1.633], [0.0, 4.618, 1.633], [3.079, 7.696, 1.633], [3.079, 1.539, 1.633], [3.079, 4.618, 1.633], [1.539, 4.618, 2.721], [1.539, 7.696, 2.721], [1.539, 1.539, 2.721], [4.618, 4.618, 2.721], [4.618, 7.696, 2.721], [4.618, 1.539, 2.721], [1.539, 6.157, 3.81], [1.539, 0.0, 3.81], [1.539, 3.079, 3.81], [4.618, 6.157, 3.81], [4.618, 0.0, 3.81], [4.618, 3.079, 3.81], [3.08, 3.093, 4.89], [3.08, 6.155, 4.906], [3.08, -0.019, 4.89], [6.156, 3.093, 4.889], [6.156, 6.155, 4.906], [6.156, -0.019, 4.89], [6.155, 1.537, 5.935], [3.081, 1.536, 5.936], [6.156, 4.63, 6.022], [3.081, 4.63, 6.021], [3.081, 7.679, 6.022], [6.155, 7.679, 6.021], [1.539, 1.535, 6.984], [4.618, 1.535, 6.994], [1.539, 7.688, 7.117], [1.54, 4.618, 7.116], [4.619, 4.619, 7.124], [4.618, 7.687, 7.125], [1.54, 3.043, 8.112], [1.538, 0.027, 8.113], [4.617, 0.024, 8.13], [4.619, 3.046, 8.129], [1.54, 6.153, 8.271], [4.618, 6.153, 8.292], [0.007, 2.71, 9.142], [3.072, 0.36, 9.144], [3.073, 2.71, 9.141], [0.005, 0.359, 9.145], [3.069, 6.153, 9.39], [0.011, 6.149, 9.39], [3.017, 8.084, 11.224], [0.069, 4.222, 11.226], [3.018, 4.236, 11.219], [0.063, 8.072, 11.226], [-0.108, 1.518, 13.562], [3.229, 1.503, 13.566], [3.235, 6.154, 13.943], [-0.118, 6.165, 13.941], [3.001, 8.677, 15.663], [3.006, 3.678, 15.667], [0.128, 3.648, 15.664], [0.125, 8.634, 15.676], [-0.109, 6.113, 17.741], [-0.099, 1.563, 17.902], [3.246, 1.538, 17.923], [3.254, 6.036, 17.776], [3.019, 4.012, 20.057], [3.04, 8.393, 20.027], [0.156, 8.374, 20.019], [0.143, 3.894, 20.064]]}, "structure_relaxed_in_r2scan": {"lattice_angstrom": [[6.157, 0.0, 0.0], [0.0, 9.236, 0.0], [0.078, -3.774, 40.637]], "species": ["Sb", "Sb", "Sb", "Sb", "Sb", "Sb", "Sb", "Sb", "Si", "Si", "Si", "Si", "Si", "Si", "C", "C", "C", "C", "C", "C", "Si", "Si", "Si", "Si", "Si", "Si", "C", "C", "C", "C", "C", "C", "Si", "Si", "Si", "Si", "Si", "Si", "C", "C", "C", "C", "C", "C", "Si", "Si", "Si", "Si", "Si", "Si", "C", "C", "C", "C", "C", "C", "Si", "Si", "Si", "Si", "Si", "Si", "C", "C", "C", "C", "C", "C", "Si", "Si", "Si", "Si", "Si", "Si", "C", "C", "C", "C", "C", "C", "Si", "Si", "Si", "Si", "Si", "Si", "C", "C", "C", "C", "C", "C", "Si", "Si", "Si", "Si", "Si", "Si", "C", "C", "C", "C", "C", "C", "Si", "Si", "Si", "Si", "Si", "Si", "C", "C", "C", "C", "C", "C", "Si", "Si", "Si", "Si", "Si", "Si", "C", "C", "C", "C", "C", "C", "Si", "Si", "Si", "Si", "Si", "Si", "Sb", "Sb", "Sb", "Sb", "Sb", "Sb", "Sb", "Sb", "Sb", "Sb", "Sb", "Sb", "Sb", "Sb", "Sb", "Sb", "Sb", "Sb", "Sb", "Sb"], "cartesian_positions_angstrom": [[6.069, 5.273, -18.016], [3.099, 0.707, -18.068], [6.036, 0.703, -18.073], [3.08, 5.271, -18.024], [3.57, 3.322, -15.065], [0.581, 2.853, -14.912], [4.498, 6.106, -14.492], [1.417, 9.295, -14.496], [3.323, 0.026, -12.555], [0.247, 6.123, -12.542], [5.858, 9.228, -12.524], [2.778, 6.158, -12.53], [3.523, 3.106, -12.448], [5.875, 3.074, -12.405], [3.101, 1.548, -11.463], [3.052, 7.71, -11.475], [6.126, 7.678, -11.472], [3.082, 4.64, -11.442], [0.037, 4.632, -11.411], [6.152, 1.503, -11.418], [1.553, 1.532, -10.391], [1.52, 7.73, -10.373], [4.596, 7.666, -10.368], [4.629, 4.654, -10.35], [1.561, 4.595, -10.338], [4.62, 1.535, -10.318], [1.544, 6.17, -9.281], [1.541, 0.011, -9.269], [1.549, 3.059, -9.266], [4.618, 3.094, -9.262], [4.61, 9.215, -9.262], [4.614, 6.164, -9.246], [6.157, 9.236, -8.178], [0.01, 6.164, -8.175], [0.006, 3.08, -8.176], [3.07, 6.162, -8.169], [3.08, 3.079, -8.168], [3.075, 9.23, -8.17], [-0.003, 1.54, -7.086], [0.004, 4.62, -7.086], [3.082, 1.538, -7.082], [3.075, 4.621, -7.079], [0.004, 7.7, -7.084], [3.077, 7.696, -7.076], [4.62, 4.62, -5.994], [4.619, 1.54, -5.99], [1.538, 1.539, -5.994], [4.62, 7.696, -5.992], [1.538, 4.62, -5.988], [1.538, 7.699, -5.989], [1.539, 3.077, -4.901], [1.539, 6.16, -4.899], [1.539, 0.002, -4.9], [4.618, 3.082, -4.901], [4.618, 6.158, -4.901], [4.618, -0.0, -4.901], [3.079, 0.0, -3.81], [3.079, 3.079, -3.81], [3.079, 6.157, -3.81], [6.157, 0.0, -3.81], [6.157, 3.079, -3.81], [6.157, 6.157, -3.81], [3.079, 1.539, -2.721], [3.079, 4.618, -2.721], [3.079, 7.696, -2.721], [6.157, 1.539, -2.721], [6.157, 4.618, -2.721], [6.157, 7.696, -2.721], [4.618, 7.696, -1.633], [4.618, 1.539, -1.633], [4.618, 4.618, -1.633], [1.539, 7.696, -1.633], [1.539, 1.539, -1.633], [1.539, 4.618, -1.633], [4.618, 0.0, -0.544], [4.618, 3.079, -0.544], [4.618, 6.157, -0.544], [1.539, 0.0, -0.544], [1.539, 3.079, -0.544], [1.539, 6.157, -0.544], [0.0, 6.157, 0.544], [0.0, 0.0, 0.544], [0.0, 3.079, 0.544], [3.079, 6.157, 0.544], [3.079, 0.0, 0.544], [3.079, 3.079, 0.544], [0.0, 7.696, 1.633], [0.0, 1.539, 1.633], [0.0, 4.618, 1.633], [3.079, 7.696, 1.633], [3.079, 1.539, 1.633], [3.079, 4.618, 1.633], [1.539, 4.618, 2.721], [1.539, 7.696, 2.721], [1.539, 1.539, 2.721], [4.618, 4.618, 2.721], [4.618, 7.696, 2.721], [4.618, 1.539, 2.721], [1.539, 6.157, 3.81], [1.539, 0.0, 3.81], [1.539, 3.079, 3.81], [4.618, 6.157, 3.81], [4.618, 0.0, 3.81], [4.618, 3.079, 3.81], [3.078, 3.097, 4.895], [3.078, 6.156, 4.913], [3.078, -0.019, 4.895], [6.158, 3.096, 4.895], [6.157, 6.157, 4.913], [6.158, -0.019, 4.895], [6.156, 1.538, 5.932], [3.08, 1.539, 5.932], [6.155, 4.632, 6.024], [3.08, 4.632, 6.024], [3.08, 7.682, 6.024], [6.156, 7.682, 6.024], [1.539, 1.539, 6.99], [4.618, 1.538, 6.992], [1.54, 7.693, 7.129], [1.539, 4.619, 7.128], [4.618, 4.622, 7.131], [4.618, 7.69, 7.132], [1.54, 3.041, 8.119], [1.539, 0.036, 8.12], [4.618, 0.035, 8.119], [4.618, 3.042, 8.118], [1.54, 6.156, 8.281], [4.618, 6.156, 8.286], [-0.0, 2.724, 9.161], [3.079, 0.354, 9.162], [3.079, 2.724, 9.161], [-0.0, 0.354, 9.162], [3.078, 6.156, 9.403], [0.002, 6.156, 9.403], [3.076, 8.086, 11.233], [0.005, 4.227, 11.232], [3.077, 4.228, 11.232], [0.003, 8.086, 11.233], [-0.03, 1.498, 14.073], [3.159, 1.495, 14.071], [3.155, 6.158, 14.254], [-0.033, 6.158, 14.25], [3.086, 8.538, 16.112], [3.089, 3.776, 16.128], [0.039, 3.778, 16.128], [0.042, 8.53, 16.117], [-0.048, 6.06, 18.345], [-0.053, 1.537, 18.395], [3.185, 1.537, 18.396], [3.178, 6.053, 18.346], [3.084, 3.844, 20.617], [3.093, 8.49, 20.648], [0.048, 8.493, 20.649], [0.038, 3.825, 20.63]]}}, {"contact_face": "(01-12)", "contact_strains_percent": [0.3, -5.5], "area_angstrom2": 37.9, "formula": "C40Sb20Si44", "electron_barrier_eV": 0.45, "hole_barrier_eV": 1.77, "interface_energy_J_per_m2": 1.76, "rough_electron_barriers_at_the_semiconductors_upper_and_lower_faces_from_the_field_in_its_middle_eV": [0.37, 0.53], "k_mesh": [4, 4, 1], "largest_force_eV_per_angstrom": 0.108, "relaxation_settled": true, "thickest_mixed_layer_angstrom": 0.0, "contact_atoms": 20, "contact_atoms_over_3.6_angstrom_from_the_semiconductors": 16, "structure_from_the_learned_potential": {"lattice_angstrom": [[6.157, 0.0, 0.0], [0.0, 6.157, 0.0], [-1.393, 1.288, 40.029]], "species": ["Sb", "Sb", "Sb", "Sb", "Si", "Si", "Si", "Si", "C", "C", "C", "C", "Si", "Si", "Si", "Si", "C", "C", "C", "C", "Si", "Si", "Si", "Si", "C", "C", "C", "C", "Si", "Si", "Si", "Si", "C", "C", "C", "C", "Si", "Si", "Si", "Si", "C", "C", "C", "C", "Si", "Si", "Si", "Si", "C", "C", "C", "C", "Si", "Si", "Si", "Si", "C", "C", "C", "C", "Si", "Si", "Si", "Si", "C", "C", "C", "C", "Si", "Si", "Si", "Si", "C", "C", "C", "C", "Si", "Si", "Si", "Si", "C", "C", "C", "C", "Si", "Si", "Si", "Si", "Sb", "Sb", "Sb", "Sb", "Sb", "Sb", "Sb", "Sb", "Sb", "Sb", "Sb", "Sb", "Sb", "Sb", "Sb", "Sb"], "cartesian_positions_angstrom": [[1.58, 4.65, -16.165], [1.504, 1.828, -16.104], [4.617, 6.086, -14.455], [4.616, 3.153, -14.445], [0.307, 6.158, -12.516], [2.772, 6.157, -12.516], [0.307, 3.092, -12.507], [2.771, 3.092, -12.507], [0.027, 1.545, -11.45], [3.051, 1.545, -11.45], [0.029, 4.626, -11.436], [3.049, 4.625, -11.436], [4.618, 1.544, -10.399], [4.618, 4.624, -10.393], [1.54, 1.544, -10.312], [1.54, 4.624, -10.304], [4.617, 3.082, -9.292], [4.616, 0.006, -9.292], [1.538, 3.082, -9.237], [1.538, 0.007, -9.235], [6.145, 3.081, -8.169], [3.09, 3.081, -8.171], [6.144, 0.005, -8.169], [3.09, 0.005, -8.169], [6.15, 4.621, -7.082], [3.085, 4.621, -7.082], [6.15, 1.542, -7.08], [3.085, 1.543, -7.08], [1.539, 4.62, -5.994], [1.539, 1.542, -5.993], [4.618, 4.62, -5.986], [4.618, 1.542, -5.984], [1.539, 0.002, -4.904], [1.539, 3.081, -4.904], [4.617, 0.002, -4.898], [4.617, 3.081, -4.898], [3.079, 3.079, -3.81], [3.079, 0.0, -3.81], [6.157, 3.079, -3.81], [6.157, 0.0, -3.81], [3.079, 4.618, -2.721], [3.079, 1.539, -2.721], [6.157, 4.618, -2.721], [6.157, 1.539, -2.721], [4.618, 1.539, -1.633], [4.618, 4.618, -1.633], [1.539, 1.539, -1.633], [1.539, 4.618, -1.633], [4.618, 3.079, -0.544], [4.618, 0.0, -0.544], [1.539, 3.079, -0.544], [1.539, 0.0, -0.544], [0.0, 0.0, 0.544], [0.0, 3.079, 0.544], [3.079, 0.0, 0.544], [3.079, 3.079, 0.544], [0.0, 1.539, 1.633], [0.0, 4.618, 1.633], [3.079, 1.539, 1.633], [3.079, 4.618, 1.633], [1.539, 4.618, 2.721], [1.539, 1.539, 2.721], [4.618, 4.618, 2.721], [4.618, 1.539, 2.721], [1.539, 0.0, 3.81], [1.539, 3.079, 3.81], [4.618, 0.0, 3.81], [4.618, 3.079, 3.81], [3.079, 3.072, 4.897], [3.079, 0.002, 4.897], [6.158, 3.081, 4.898], [6.158, -0.007, 4.898], [0.0, 1.537, 5.98], [3.079, 4.615, 5.98], [3.079, 1.537, 6.004], [0.0, 4.615, 6.006], [4.642, 1.535, 7.079], [1.517, 1.535, 7.078], [4.595, 4.614, 7.079], [1.564, 4.613, 7.08], [4.621, 3.076, 8.171], [1.54, 3.071, 8.172], [1.541, -0.002, 8.17], [4.619, 6.15, 8.172], [3.083, 2.773, 9.232], [0.002, 3.378, 9.235], [0.005, 5.852, 9.232], [3.08, 0.298, 9.234], [2.788, 4.609, 11.188], [5.869, 1.53, 11.186], [2.216, 1.576, 12.536], [5.291, 4.662, 12.545], [4.735, 3.023, 15.02], [1.653, 6.102, 15.024], [1.46, 2.904, 15.097], [4.534, 5.976, 15.103], [4.812, 6.132, 18.276], [1.736, 3.061, 18.231], [1.524, 5.932, 18.191], [4.604, 2.85, 18.195], [4.781, 3.027, 21.362], [1.724, 6.136, 21.358], [1.591, 2.869, 21.369], [4.663, 5.966, 21.373]]}, "structure_relaxed_in_r2scan": {"lattice_angstrom": [[6.157, 0.0, 0.0], [0.0, 6.157, 0.0], [-1.39, 0.962, 40.84]], "species": ["Sb", "Sb", "Sb", "Sb", "Si", "Si", "Si", "Si", "C", "C", "C", "C", "Si", "Si", "Si", "Si", "C", "C", "C", "C", "Si", "Si", "Si", "Si", "C", "C", "C", "C", "Si", "Si", "Si", "Si", "C", "C", "C", "C", "Si", "Si", "Si", "Si", "C", "C", "C", "C", "Si", "Si", "Si", "Si", "C", "C", "C", "C", "Si", "Si", "Si", "Si", "C", "C", "C", "C", "Si", "Si", "Si", "Si", "C", "C", "C", "C", "Si", "Si", "Si", "Si", "C", "C", "C", "C", "Si", "Si", "Si", "Si", "C", "C", "C", "C", "Si", "Si", "Si", "Si", "Sb", "Sb", "Sb", "Sb", "Sb", "Sb", "Sb", "Sb", "Sb", "Sb", "Sb", "Sb", "Sb", "Sb", "Sb", "Sb"], "cartesian_positions_angstrom": [[1.527, 5.162, -16.556], [1.532, 2.19, -16.551], [4.614, 6.137, -14.463], [4.616, 3.076, -14.465], [0.282, 6.156, -12.533], [2.786, 6.156, -12.532], [0.284, 3.079, -12.531], [2.791, 3.079, -12.533], [0.026, 1.539, -11.454], [3.045, 1.54, -11.455], [0.027, 4.619, -11.453], [3.045, 4.618, -11.453], [4.614, 1.54, -10.407], [4.614, 4.618, -10.407], [1.536, 1.54, -10.318], [1.536, 4.62, -10.317], [4.617, 3.08, -9.298], [4.616, 0.001, -9.299], [1.538, 3.08, -9.242], [1.537, 0.002, -9.242], [6.143, 3.079, -8.178], [3.09, 3.079, -8.179], [6.142, 0.002, -8.179], [3.09, 0.002, -8.179], [6.15, 4.62, -7.087], [3.086, 4.619, -7.087], [6.15, 1.54, -7.084], [3.086, 1.54, -7.085], [1.539, 4.618, -6.0], [1.539, 1.54, -5.998], [4.618, 4.618, -5.991], [4.618, 1.54, -5.989], [1.539, 0.0, -4.904], [1.54, 3.08, -4.904], [4.618, 0.0, -4.899], [4.618, 3.08, -4.898], [3.079, 3.079, -3.81], [3.079, 0.0, -3.81], [6.157, 3.079, -3.81], [6.157, 0.0, -3.81], [3.079, 4.618, -2.721], [3.079, 1.539, -2.721], [6.157, 4.618, -2.721], [6.157, 1.539, -2.721], [4.618, 1.539, -1.633], [4.618, 4.618, -1.633], [1.539, 1.539, -1.633], [1.539, 4.618, -1.633], [4.618, 3.079, -0.544], [4.618, 0.0, -0.544], [1.539, 3.079, -0.544], [1.539, 0.0, -0.544], [0.0, 0.0, 0.544], [0.0, 3.079, 0.544], [3.079, 0.0, 0.544], [3.079, 3.079, 0.544], [0.0, 1.539, 1.633], [0.0, 4.618, 1.633], [3.079, 1.539, 1.633], [3.079, 4.618, 1.633], [1.539, 4.618, 2.721], [1.539, 1.539, 2.721], [4.618, 4.618, 2.721], [4.618, 1.539, 2.721], [1.539, 0.0, 3.81], [1.539, 3.079, 3.81], [4.618, 0.0, 3.81], [4.618, 3.079, 3.81], [3.078, 3.072, 4.902], [3.078, 0.006, 4.902], [6.157, 3.084, 4.902], [6.157, -0.006, 4.902], [0.001, 1.539, 5.981], [3.079, 4.618, 5.981], [3.079, 1.539, 6.011], [0.0, 4.618, 6.01], [4.644, 1.538, 7.086], [1.513, 1.538, 7.088], [4.592, 4.617, 7.088], [1.566, 4.617, 7.087], [4.62, 3.078, 8.181], [1.541, 3.078, 8.182], [1.541, -0.0, 8.182], [4.62, 6.157, 8.182], [3.082, 2.8, 9.253], [0.004, 3.354, 9.252], [0.004, 5.879, 9.252], [3.082, 0.276, 9.254], [2.759, 4.616, 11.196], [5.846, 1.54, 11.195], [2.17, 1.542, 12.6], [5.238, 4.621, 12.594], [4.734, 3.131, 15.111], [1.651, 6.209, 15.112], [1.617, 3.005, 15.122], [4.697, 6.085, 15.118], [4.789, 6.189, 18.543], [1.691, 3.124, 18.538], [1.643, 6.092, 18.534], [4.744, 3.028, 18.544], [4.752, 3.086, 21.68], [1.682, 6.161, 21.68], [1.675, 3.062, 21.682], [4.733, 6.146, 21.678]]}}], "notes_on_the_results": {"notes": ["the search could add or remove atoms at the chemical potentials given, as if from a reservoir, and the interface energy includes what that gained; had the two crystals been their only source, with pure elements left over, the same cells would give 1.98 J/m², or less if those elements reacted in turn"]}, "run_times": ["structure search with the learned potential PET-MAD, 2 runs (104 to 154 atoms): 422 to 535 s each on 16 vCPUs (AMD EPYC, Intel Xeon).", "r²SCAN relaxation in our DFT code, 2 runs (104 to 154 atoms): 151 to 324 s each on 16 vCPUs (AMD EPYC).", "r²SCAN single point in our DFT code (154 atoms): 248 s on 16 vCPUs (AMD EPYC).", "r²SCAN single point in our DFT code (104 atoms): 51 s on 16 vCPUs (AMD EPYC)."]}